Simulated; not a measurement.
{"formula": "La3NiPt2ZnSn2", "space_group": "Amm2", "property": "electric field gradients and quadrupole couplings", "method": {"name": "r²SCAN", "program": "our DFT code", "known_error": "These runs use's own PAW data, which differ from the ground state's."}, "notes": ["The gradients are for atoms at rest. Vzz is the tensor's principal value of largest size. A coupling is the size of eQVzz/h, for the isotope's tabulated quadrupole moment Q (Stone, IAEA, INDC(NDS)-0833, 2021). A site's number counts its element's sites in the structure's order.", "Spin–orbit coupling is left out, which can move the gradients at and beside Pt and Sn. In our tests it moved some heavy elements' by next to nothing, and Bi's in Bi₂Se₃ by over half.", "We haven't compared a gradient at Pt with measurement, so the known error doesn't cover it."], "caution": "Some of these results are doubtful; see the notes after them.", "values": {"sites": {"La1": {"Vzz_1e21_V_per_m2": -8.45, "asymmetry": 0.44, "isotope": "139La", "quadrupole_coupling_size_MHz": 42.1, "highest_NQR_line_MHz": 8.84}, "La2": {"Vzz_1e21_V_per_m2": -7.39, "asymmetry": 0.57, "isotope": "139La", "quadrupole_coupling_size_MHz": 36.8, "highest_NQR_line_MHz": 7.62}, "Ni": {"Vzz_1e21_V_per_m2": -2.89, "asymmetry": 0.14, "isotope": "61Ni", "quadrupole_coupling_size_MHz": 11.3, "highest_NQR_line_MHz": 5.67}, "Pt": {"Vzz_1e21_V_per_m2": 38.5, "asymmetry": 0.18, "Vzz_axis": "along a"}, "Zn": {"Vzz_1e21_V_per_m2": -1.89, "asymmetry": 0.34, "isotope": "67Zn", "quadrupole_coupling_size_MHz": 5.57, "highest_NQR_line_MHz": 1.64}, "Sn": {"Vzz_1e21_V_per_m2": 11.3, "asymmetry": 0.9}}}, "structure": {"cell": {"a": 4.123, "b": 13.106, "c": 7.544}, "sites": [["La", "2a", 0, 0, 0], ["La", "4d", 0, 0.2038, 0.3659], ["Ni", "2a", 0, 0, 0.5767], ["Pt", "4e", 0.5, 0.1646, 0.076], ["Zn", "2b", 0.5, 0, 0.3433], ["Sn", "4e", 0.5, 0.1157, 0.6878]], "relaxed_in": "r²SCAN", "starting_structure": "a calculated one from the Open Quantum Materials Database"}, "ground_state": {"method": "r²SCAN", "program": "our DFT code", "energy_above_hull_meV_per_atom": 21, "magnetic_order": "none"}, "notes_on_the_results": {"notes": ["By Löwdin's projections in our DFT code, Pt's d orbitals hold 9.02 electrons, and dxy + dx²−y² − (dxz + dyz)/2 − dz² is +0.05, with z along the axis of Vzz. These counts move charge from anions to cations, so they compare only between sites with like neighbours, and to about 0.03 electron. A positive imbalance makes Vzz more positive, but uneven p orbitals, which aren't counted, often outweigh it.", "The gradient at Pt is what is left of large parts that cancel.", "The gradient at Ni is less sure than the known error says. In our repeats of gradients over 0.3 × 10²¹ V/m² that passed our other checks, our DFT code's and VASP's sizes differed by over a quarter at 17 of 48 sites of Ni, against 4% of the sites of most other elements.", "At La1, La2, Ni, Zn and Sn, a coarser mesh of k-points may change the gradient by up to a quarter, or by 0.04 × 10²¹ V/m² where it is small.", "Where the asymmetry is near 1, Vzz's sign and axis say little."]}, "run_times": {"this_property": ["Our DFT code, r²SCAN single point with electric field gradients (9 atoms, 1,920 k-points): 55 s on 16 vCPUs (Intel Xeon).", "Our DFT code, r²SCAN single point with electric field gradients on a coarser k-mesh as a check (9 atoms, 960 k-points): 2.2 min on 4 vCPUs (Intel Xeon).", "Our DFT code, r²SCAN single point (9 atoms, 480 k-points): 66 s on 4 vCPUs (AMD EPYC).", "Together these used 28 vCPU-minutes."]}}